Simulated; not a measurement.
{"defect": "a dangling bond on Ge, backed by three O", "passivant": "Cl", "place": "3.6 Å into the amorphous GeO₂ from interface 2, Ge(001) under GeO₂", "stack": "GeO₂ on Ge(001)", "series": ["one dangling bond's passivants (at H104, a dangling bond on Ge, backed by three O) in a stack of GeO₂ on Ge(001), by the passivant", "Cl on the dangling bonds in a stack of GeO₂ on Ge(001)"], "model": "The clean cell has 193 atoms and is 11.4 × 11.4 Å in the plane. It repeats 18 Å of Ge and 11 Å of amorphous GeO₂, with no vacuum. In the plane the Ge has r²SCAN's lattice constant (a = 5.677 Å). The film is one small, fully bonded network of about 3.6 g/cm³, which stands in for the glass. The channel's atoms with one, two and three bonds to O number 4, 4 and 0 at interface 1, and 1, 4 and 3 at interface 2. The cell is one of 48 networks that were annealed by switching bonds under a model of springs, with six H atoms on chosen sorts of site. The learned potential PET-MAD relaxed the lowest, and r²SCAN chose among eight for a low energy, a clean gap, a small field in the channel and a usual density. The cell was aged until 47 anneals and pushes with PET-MAD proposed nothing that r²SCAN put 0.01 eV lower. r²SCAN then relaxed its atoms and its period. A real interface has many local structures, and this is only one.", "method": "Plane-wave PAW DFT in our DFT code, with waves that fade out about a cutoff of 510 eV and end at 561, the one k-point (¼, ¼, ¼) and 0.01 eV of Gaussian smearing. The meta-GGA r²SCAN and the screened hybrid HSE06 each relaxed all the atoms, at a fixed lattice. The learned potential PET-MAD, which knows no charge, relaxed 11 starts of the bare defect and 40 with the passivant, and proposed their forms. Rough neutral single points, and then the relaxed states' orbitals, suggested which charges could be stable with the Fermi level between about -1.6 and 1.9 eV on HSE06's scale below. No charge past ±4 was tried, nor past ±2 in a cell that differs from the clean one only by an O atom or an added H. r²SCAN relaxed the likeliest forms, and any that were built by rule, with the charge +1, 0 or −1 when bare and 0 with the passivant. In each charge that the passivated one held, it also relaxed any new form among the lowest two that another learned potential found from those forms and 32 or more distortions. For the passivated defect that search had two rounds, whose starts and forms are counted together, repeats included. The second had more and other distortions, and handed up to twice as many forms to r²SCAN. HSE06 relaxed the lowest of them, and further starts. Each charge's lowest state was then solved again with a free spin and a search for lower electronic states. A charge counts only if it stays at the defect, and its periodic images are removed by this study's own solution of Komsa and Pasquarello's model for layered dielectrics. The single points are only of the charges that HSE06 holds. So small a cell can't show a shallow level. A layer's band edges are calculated apart, in the same functional on a k-mesh, and lined up by the potential at its inner atoms. They are the bulk material's, and lack a thin layer's confinement, though a monolayer's are those of the lone sheet. A crystal's have r²SCAN's shift from spin–orbit coupling, which nothing else has, and a glass's lie in the tails of its bands. No energy has vibrations or temperature.", "known_errors": "Against 10 measured activation energies of H₂'s reaction with dangling bonds and of the H's loss, with zero-point terms, HSE06 was 0.35 eV off on average (16% of their size). That missed our marks, but beat predicting no change between like cases. The others' mean misses were: HISS 0.36 eV (17%), r²SCAN 0.39 eV (18%). At the Si and Ge of a channel, its barriers counted from H₂ in the gas were on average 0.33 eV too low (21%), and its energies to free an H atom 0.48 eV too high (18%). Some of the measured barriers count from H₂ dissolved in the oxide, which could move that first error by 0.1 eV (6%) either way. Those are all in Si, SiGe, SiC or SiO₂, and no other material's, passivant's or step's energy was checked. r²SCAN's anharmonic X–H stretches were on average 2.6% from 12 measured ones, some of them on free surfaces. That failed our check, as it did no better between like cases than predicting no change. Against 10 measured levels of dangling bonds at Si and SiC under SiO₂, HSE06 was 0.58 eV off on average (28% of the gap). That failed our check, as it did no better between like cases than predicting no change. On Si its +1/0 levels were on average 0.31 eV too low (28%), and its 0/−1 levels 0.13 eV too high (12%). On SiC those of a C adatom over a second-layer C, which may not be the measured centre, were 2.01 eV too high (62%). Against 46 measured levels of main-group defects in bulk crystals, placed in the middle of such stacks' channels, HSE06 gave a value for 43, and was 0.13 eV off on average (7% of the gap). That missed our marks, but beat predicting no change between like cases. Against 24 measured levels of transition metals placed likewise, HSE06 was 0.18 eV off on average (13% of the gap). That passed our check. Against 9 measured levels in insulators, which are less surely assigned, HSE06 gave a value for 7, and was 0.54 eV off on average (8% of the insulator's calculated gap), mostly too low. That missed our marks, but beat predicting no change between like cases. Against 36 measured valence offsets at insulators, HSE06 was 0.73 eV off on average (36% of their size), mostly too low. That missed our marks, but beat predicting no change between like cases. HSE06's isotropic hyperfine couplings were a median of 22% from 9 measured ones. That missed our marks, but beat predicting no change between like cases. This stack's HSE06 barrier for holes from Ge into amorphous GeO₂, as a mean over its interfaces, is 0.64 eV (16%) under the median of 3 laboratories' measurements, which span 0.9 eV. A 4×4 k-mesh moved r²SCAN's formation energies of seven defects by up to 0.03 eV (about 1%) in a stack on Si that is 12 Å wide, and a Si vacancy's by 0.18 eV (about 5%) in one of 11 Å. The search for forms had one round unless the method says two, and it can miss a lower one, above all in a glass. After one round, a harder search put some charge over 0.1 eV lower in r²SCAN in 18 of 70 random defects, by 0.55 eV on average (19% of those formation energies) and up to 1.3. After two, a third round did so in 8 of 50 others, by 0.47 eV on average (23% of those formation energies) and up to 1.0. A state with fewer than two unpaired electrons had our DFT code's light search for lower electronic states, and its standard one lowered none of 180 such states. In 139 defects, VASP's r²SCAN levels on the same structures differed by 0.02 eV on average (0.8% of the first layer's HSE06 gap). In 73 cases drawn at random, a wider search from another seed found a passivated form over 0.1 eV lower in r²SCAN for 21, by up to 3.44 eV (74% of its binding energy). In 69 cases, VASP's r²SCAN binding energy on the same structures differed by 0.03 eV on average (0.5%).", "notes": ["The stack was built round an H atom at this site, so a larger passivant may have less room than one that was there as the insulator grew.", "In each charge the search preferred forms in which the passivant stays as a cap on that atom. One with other bonds can be lower.", "Bare: In r²SCAN charge 0 lies 0.48 eV lower, by its relaxation alone, once the defect has moved to a site nearby, which isn't counted here.", "Bare: The defect may have further levels in its own layer's wider gap, since a charge whose orbital lies in the bands of Ge can't be kept on it here.", "With the passivant: No other charge was run, as no form had an orbital at the defect that could take one in that range. This cell can't show a shallow level.", "With the passivant: The defect may have further levels in its own layer's wider gap, since a charge whose orbital lies in the bands of Ge can't be kept on it here.", "Bare: In a separate study of the same states, a cell of twice the area moved HSE06's level +1/0 by +0.18 eV (27% of the gap). So the levels aren't converged to better than that."], "conventions": "Edges, levels and orbitals count from each functional's own valence edge of Ge, where that layer comes nearest to the bare defect. A built-in field makes that edge vary with depth, which moves any energy that changes the charge. A binding energy is what it takes to remove the passivant, and a reaction energy is negative where passivation gives energy off. An energy at an edge or at mid-gap has the Fermi level there in Ge, and each defect in its lowest held charge. Atoms keep their numbers in the clean stack, added ones follow those, and z runs across the layers. Each near atom is at its periodic image nearest the defect, so a bond may cross the cell's edge. An IAO charge is an atom's charge in our DFT code's intrinsic atomic orbitals.", "band_edges_eV": {"HSE06": {"Ge": {"valence": 0.0, "conduction": 0.67}, "amorphous GeO₂": {"valence": -3.28, "conduction": 1.91}}, "HISS": {"Ge": {"valence": 0.0, "conduction": 0.93}, "amorphous GeO₂": {"valence": -3.77, "conduction": 2.52}}, "TASK": {"Ge": {"valence": 0.0, "conduction": 0.73}, "amorphous GeO₂": {"valence": -2.87, "conduction": 2.36}}, "r²SCAN": {"Ge": {"valence": 0.0, "conduction": 0.26}, "amorphous GeO₂": {"valence": -2.59, "conduction": 1.35}}, "G₀W₀ from HSE06, in the bulk crystal, on HSE06's scale, with no like correction to the defect's levels": {"known_error": "G₀W₀'s edges aren't shown to be better than the hybrids'.", "Ge": {"valence": -0.51, "conduction": 0.27}}}, "binding_energy_eV": {"against a free Cl atom": {"with both in charge 0": {"HSE06": 3.36, "HISS": 3.54, "r²SCAN": 3.48}, "at the valence edge": {"HSE06": 3.33, "HISS": 3.41, "r²SCAN": 3.48}, "at mid-gap": {"HSE06": 3.36, "HISS": 3.54, "r²SCAN": 3.48}, "at the conduction edge": {"HSE06": 3.31, "HISS": 3.5, "r²SCAN": 3.48}}}, "reaction_energy_at_mid-gap_eV": {"exchanging atoms with Cl₂ molecules": {"HSE06": -2.06, "HISS": -2.33, "r²SCAN": -2.18}, "from HCl, giving off 1/2 H₂": {"HSE06": -1.08, "HISS": -1.31, "r²SCAN": -1.22}}, "effect on the gap of Ge": {"bare, it has a deep level in the gap; with the passivant, it is neutral across the gap": ["HSE06", "HISS"], "bare, it is neutral across the gap; with the passivant, it is neutral across the gap": ["r²SCAN"]}, "lowest_held_charges_as_the_Fermi_level_rises_through_that_gap": {"bare": {"HSE06": ["+1", "0", "−1"], "HISS": ["+1", "0", "−1"], "TASK": ["0", "−1"], "r²SCAN": ["0"]}, "passivated": {"HSE06": ["0"], "HISS": ["0"], "r²SCAN": ["0"]}}, "charge_transition_levels_eV": {"bare": {"0/−1": {"HSE06": 0.61, "HISS": 0.89, "TASK": 0.47, "r²SCAN": 0.34}}, "passivated": "No deep level was found."}, "agreement_of_the_functionals": {"spread_of_the_binding_energy_at_mid-gap": "0.18 eV, or 5% of HSE06's binding energy", "all_give_the_reaction_with_the_elements_one_sign": true, "all_give_one_effect_on_the_gap": false}, "bare_at_mid-gap_in_HSE06": [{"charge": "0", "net_spin_moment_mu_B": 1, "atoms": [{"atom": "Ge103", "bonds_angstrom": {"O177": 1.748, "O152": 1.766, "O142": 1.787}, "bond_angles_degrees": [100.3, 104.2, 108.4], "iao_charge": 1.24, "iao_charge_in_the_clean_stack": 1.39}], "largest_move_of_a_host_atom_angstrom": {"within 5 Å": 0.06, "beyond": 0.04}, "hirshfeld_spins": {"Ge103": 0.56, "O177": 0.12, "O152": 0.12, "O142": 0.12}, "hyperfine_couplings_MHz": [{"atom": "Ge103", "isotope": "Ge-73", "isotropic": -560.3, "principal_values": [-604.4, -538.3, -538.2]}, {"atom": "O177", "isotope": "O-17", "isotropic": -42.4, "principal_values": [-87.7, -20.4, -18.9]}, {"atom": "O152", "isotope": "O-17", "isotropic": -35.2, "principal_values": [-79.9, -13.6, -12.3]}, {"atom": "O142", "isotope": "O-17", "isotropic": -27.5, "principal_values": [-71.5, -6.0, -4.9]}], "localised_orbitals": [{"eV": -1.38, "spin": "up", "filling": 1.0, "share_on_the_near_atoms": 0.79, "largest_shares": {"Ge103": 0.41, "O177": 0.11, "O152": 0.11, "O142": 0.1}}, {"eV": 1.16, "spin": "down", "filling": 0.0, "share_on_the_near_atoms": 0.74, "largest_shares": {"Ge103": 0.4, "O177": 0.09, "O152": 0.09, "O142": 0.09}}], "included_correction_for_periodic_images_eV": 0.0}], "passivated_in_HSE06": [{"charge": "0", "net_spin_moment_mu_B": 0, "atoms": [{"atom": "Cl194", "bonds_angstrom": {"Ge103": 2.09}, "iao_charge": -0.23}, {"atom": "Ge103", "bonds_angstrom": {"O177": 1.721, "O152": 1.735, "O142": 1.753, "Cl194": 2.09}, "bond_angles_degrees": [106.9, 108.4, 108.7, 110.0, 110.2, 112.5], "iao_charge": 1.5, "iao_charge_in_the_clean_stack": 1.39}], "new_bonds_angstrom": {"Ge103–Cl194": 2.09}, "largest_move_of_a_host_atom_angstrom": {"within 5 Å": 0.47, "beyond": 0.22}, "included_correction_for_periodic_images_eV": 0.0, "near_atoms_angstrom": {"Cl194": [0.04, 0.91, 0.52], "Ge103": [-0.04, -0.91, -0.52], "O152": [0.65, -0.62, -2.09], "O177": [0.82, -2.1, 0.38], "O142": [-1.71, -1.4, -0.73], "Ge108": [-3.02, -0.23, -0.58], "Ge114": [1.68, 0.7, -2.54], "O157": [-2.63, 1.19, -1.47], "Ge130": [1.84, -2.16, 1.78], "O159": [-3.16, 0.31, 1.07], "O189": [3.04, 0.72, -1.47], "O149": [0.82, 2.95, 1.92], "O138": [0.98, 2.29, -2.62], "O160": [-1.04, 1.47, 3.49], "O140": [2.57, 3.24, -0.23], "O191": [-1.02, -4.03, 0.88], "Ge100": [-0.34, 3.07, 3.22], "O166": [0.69, -4.14, -1.59], "Ge116": [1.62, 4.12, 0.92]}}], "higher_forms_with_the_passivant": {"charge 0": {"r²SCAN": [{"eV_higher": 1.92, "net_spin_moment_mu_B": 0, "new_bonds_angstrom": {"Ge103–Cl194": 2.12, "O105–Ge108": 1.93, "Ge110–O142": 1.91}, "broken_bonds_angstrom": {"Ge108–O142": 4.87}}]}}, "run_times": ["r²SCAN relaxation in our DFT code, 9 runs (192 to 193 atoms): 119 to 843 s each on 16 vCPUs (AMD EPYC, Intel Xeon).", "search of the defect's forms with the learned potential PET-MAD, 3 runs (192 to 193 atoms): 123 to 373 s each on 16 vCPUs (AMD EPYC, Intel Xeon).", "r²SCAN single point with a search for lower states in our DFT code, 4 runs (192 to 193 atoms): 159 to 1,080 s each on 16 vCPUs (AMD EPYC, Intel Xeon).", "r²SCAN rough single points on the proposed forms in our DFT code, 3 runs (192 to 193 atoms): 83 to 168 s each on 16 vCPUs (AMD EPYC, AMD EPYC 9755, Intel Xeon).", "HSE06 relaxation in our DFT code (193 atoms): 317 s on 32 vCPUs (AMD EPYC).", "HSE06 single point with a search for lower states in our DFT code, 4 runs (192 to 193 atoms): 40 to 102 s each on one H200.", "HSE06 relaxation in our DFT code, 3 runs (192 atoms): 18 to 28 s each on one H200.", "HISS single point with a search for lower states in our DFT code, 4 runs (192 to 193 atoms): 60 to 116 s each on one H200.", "TASK single point with a search for lower states in our DFT code, 4 runs (192 to 193 atoms): 150 to 849 s each on 16 vCPUs (AMD EPYC).", "r²SCAN relaxation in our DFT code, 3 runs (193 atoms): 13 to 14 s each on one H100.", "relaxations with a learned potential, and not DFT, 2 runs (193 atoms): 6 s each on one shared H100.", "r²SCAN single point with a search for lower states in our DFT code (193 atoms): 13 s on one H100.", "HSE06 relaxation in our DFT code (193 atoms): 20 s on one H100.", "HSE06 single point with a search for lower states in our DFT code (193 atoms): 46 s on one H100.", "HISS single point with a search for lower states in our DFT code (193 atoms): 59 s on one H100."]}